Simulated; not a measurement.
{"formula": "V3Ge", "space_group": "P4/mmm", "property": "altermagnetism and spin splitting", "method": {"name": "r²SCAN", "program": "dft", "known_error": "Its classing of a given order agreed with a second analysis for all 137 antiferromagnets in our tests, so it is as sure as the calculated order and structure."}, "notes": ["The remaining notes are on the crystal's structure and ground state.", "r²SCAN can give a metal moments that are too large, or that the real one lacks, and can choose the wrong order."], "caution": "The crystal's structure or ground state is in some doubt; see the notes after the results.", "structure": {"cell": {"a": 4.032, "c": 3.304}, "sites": [["V", "1a", 0, 0, 0], ["V", "2e", 0, 0.5, 0.5], ["Ge", "1c", 0.5, 0.5, 0]], "relaxed_in": "r²SCAN", "starting_structure": "a calculated one from the Alexandria database"}, "values": {"is_altermagnet": false, "largest_spin_moment_within_a_sphere_μB": 0.81, "best_other_order_less_best_altermagnet_meV_per_magnetic_atom": -12}, "ground_state": {"method": "r²SCAN", "program": "dft", "energy_above_hull_meV_per_atom": 80, "magnetic_order": "antiferromagnetic"}, "notes_on_the_results": {"notes": ["In the calculated order, spins are opposed in all of the V2–V2 pairs at 2.85 Å and in all at 3.30 Å. An element's sites are numbered as they come in the structure. The real crystal's pattern can be another.", "It isn't an altermagnet, since a translation takes one spin's atoms to the other's, which makes the two spins' bands the same at every k-point. Of the orders that were searched, the best altermagnet lies 12 meV per magnetic atom higher. That compares the best order of each sort on the structure and k-points of the search's rougher runs, and so leaves out what each gains by relaxing.", "The remaining notes are on the crystal's structure and ground state.", "The crystal lies 80 meV per atom above another structure of this formula, a measured one (COD 1538974) in space group Pm-3n."]}}